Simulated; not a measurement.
{"material": "amorphous Al₀.₈Pr₀.₂O₁.₅ on Si", "family": "amorphous insulators on silicon, germanium and other cubic channels", "design": {"channel": "Si", "host": "Al", "guest": "Pr", "share": 0.2, "nitrogen": 0}, "what": "one periodic stack of amorphous Al₀.₈Pr₀.₂O₁.₅ and Si(001), with two interfaces", "formula": "Al40Pr10O91Si88", "method": "A stack is periodic, with two abrupt interfaces on Si(001), and has no native oxide, interlayer, hydrogen or fixed charge. The insulator has just enough extra anions to take the electrons of the faces' cut bonds. The insulator was melted and quenched between the faces by the learned potential PET-MAD, with every mass set to 25 u, under restraints that keep the channel whole, its back bonds free of anions, the anions apart and the film unpolarised. Then r²SCAN relaxed it for up to about eight steps at one k-point, with the channel's inner planes held, and lined up the two sides by the potentials at their atoms. The insulator's edges are medians over 6 cells of the glass alone, which PET-MAD quenched and r²SCAN relaxed. They are from PBE0 with 1/ε∞ of exact exchange, in one snapshot of PET-MAD's zero-point and 300 K vibrations. The channel's edges are HSE06's at r²SCAN's lattice, with the valence edge raised as spin–orbit coupling raises r²SCAN's. The code is our DFT code, but for the channel's lattice and spin–orbit shift and the glass's ε∞, which are VASP's.", "check_against_measurements": {"summary": "This method failed its check, against internal photoemission from one group on 12 channels and photoemission from seven groups on silicon. Between channels, a change in the insulator's conduction edge over the channel's valence edge was 0.68 eV off (root mean square), where 0.5 was allowed and predicting no change gives 0.70. A change of insulator was 0.69 eV off for electrons, against 0.64, and 0.87 for holes, against 0.92. Without silica, both were about twice as far off as predicting no change. Against internal photoemission, the conduction edges of insulators other than silica lay 0.5 eV too low on silicon, on average, and 0.5 eV too high on germanium. Barriers for holes were 0.7 eV too high on average, and Al₂O₃'s and HfO₂'s on silicon 0.9 to 2.3 eV too high. Nine of the alloy channels weren't compared, SiGe among them. The channel's gap, which the barrier for electrons subtracts, is unchecked, as are the density, the permittivity and the bonds.", "properties": {}}, "known_limit": "Where our DFT code holds a lanthanide's 4f shell in the core, it uses pslibrary's PAW files with an added f projector. That projector was set by agreement with VASP, so a repeat in VASP isn't wholly independent.", "caveats": ["The potential feels no long-range field, and it sets where the ions near the interface end up, and so the interface's dipole. Melting eight pairs again in r²SCAN moved their mean barriers by up to 0.7 eV, and the standard errors leave that out.", "A stack has a gap if r²SCAN gives it over 0.3 eV at its one k-point. The others are averaged in, and the mean is unsound if they are the majority.", "The learned potential treated Pr as La. DFT has Pr with its 4f shell in the core, so the edges leave out any 4f levels.", "By our own rule, a cell is partly crystallised if its cations' strongest Bragg peak is over half a perfect crystal's. Glassy ones have 0.15 to 0.4 of it, and some lie between.", "The hybrid's gaps of these glasses can miss those of real films by about 2 eV either way. Silica's is 9.9 eV against a measured 8.9 (Afanas'ev and Stesmans, 2000)."], "why_null": "On silicon, melts by this potential put the conduction edges of Al₂O₃, AlN and ZrO₂ 0.9 to 1.7 eV below those from internal photoemission, so such melts' barriers are left null where the cations are mostly Al or mostly Zr.", "against_photoemission": "This very pair wasn't compared. In the check's Al₂O₃ on Si, the insulator's conduction edge over the channel's valence edge is 1.37 eV below the median of 4 series of measurements (whose values span 0.6 eV), and the barrier for holes is 1.87 eV above the median of 6 series of measurements (whose values span 1.0 eV). This design may miss by another amount.", "this_stack": {"electron_barrier_ev": null, "hole_barrier_ev": null, "r2scan_gap_at_one_k_point_ev": 1.12}, "mean_of_all_stacks": {"electron_barrier_ev": null, "hole_barrier_ev": null, "percent_with_a_gap": 100.0}, "partly_crystallised": false, "strongest_bragg_peak_of_the_cations": 0.16, "mean_atom_of_the_channel_faces": {"bonds_to_insulator_anions": 2.0, "bonds_to_insulator_cations": 0.0, "bonds_along_the_face": 0.0, "share_with_under_four_bonds": 0.0}, "largest_force_left_ev_angstrom": 0.526, "quench_ps": 14.4, "structure_from_learned_potential": {"lattice_angstrom": [[10.88, 0.0, 0.0], [0.0, 10.88, 0.0], [0.0, 0.0, 31.524]], "sites_fractional": [["Si", 0.0182, 0.0314, 0.4307], ["Si", 0.2362, 0.2299, 0.4306], ["Si", 0.9762, 0.4877, 0.4342], ["Si", 0.2667, 0.776, 0.4346], ["Si", 0.4746, 0.9804, 0.4316], ["Si", 0.7762, 0.269, 0.4353], ["Si", 0.5092, 0.5293, 0.4352], ["Si", 0.7256, 0.7203, 0.4271], ["Si", 0.1263, 0.3809, 0.3912], ["Si", 0.3722, 0.1203, 0.3873], ["Si", 0.1229, 0.8787, 0.3906], ["Si", 0.3728, 0.6333, 0.3897], ["Si", 0.6214, 0.3766, 0.3946], ["Si", 0.8747, 0.1323, 0.3874], ["Si", 0.6202, 0.8738, 0.389], ["Si", 0.8679, 0.6146, 0.386], ["Si", 0.0037, 0.2552, 0.3453], ["Si", 0.2464, 0.9976, 0.3445], ["Si", 0.9983, 0.7492, 0.347], ["Si", 0.251, 0.503, 0.3468], ["Si", 0.5015, 0.2511, 0.3476], ["Si", 0.7489, 0.0, 0.3464], ["Si", 0.4985, 0.751, 0.3447], ["Si", 0.7432, 0.4909, 0.3449], ["Si", 0.125, 0.125, 0.302], ["Si", 0.375, 0.375, 0.302], ["Si", 0.125, 0.625, 0.302], ["Si", 0.375, 0.875, 0.302], ["Si", 0.625, 0.125, 0.302], ["Si", 0.875, 0.375, 0.302], ["Si", 0.625, 0.625, 0.302], ["Si", 0.875, 0.875, 0.302], ["Si", 0.0, 0.0, 0.2588], ["Si", 0.25, 0.25, 0.2588], ["Si", 0.0, 0.5, 0.2588], ["Si", 0.25, 0.75, 0.2588], ["Si", 0.5, 0.0, 0.2588], ["Si", 0.75, 0.25, 0.2588], ["Si", 0.5, 0.5, 0.2588], ["Si", 0.75, 0.75, 0.2588], ["Si", 0.125, 0.375, 0.2157], ["Si", 0.375, 0.125, 0.2157], ["Si", 0.125, 0.875, 0.2157], ["Si", 0.375, 0.625, 0.2157], ["Si", 0.625, 0.375, 0.2157], ["Si", 0.875, 0.125, 0.2157], ["Si", 0.625, 0.875, 0.2157], ["Si", 0.875, 0.625, 0.2157], ["Si", 0.0, 0.25, 0.1726], ["Si", 0.25, 0.0, 0.1726], ["Si", 0.0, 0.75, 0.1726], ["Si", 0.25, 0.5, 0.1726], ["Si", 0.5, 0.25, 0.1726], ["Si", 0.75, 0.0, 0.1726], ["Si", 0.5, 0.75, 0.1726], ["Si", 0.75, 0.5, 0.1726], ["Si", 0.125, 0.125, 0.1294], ["Si", 0.375, 0.375, 0.1294], ["Si", 0.125, 0.625, 0.1294], ["Si", 0.375, 0.875, 0.1294], ["Si", 0.625, 0.125, 0.1294], ["Si", 0.875, 0.375, 0.1294], ["Si", 0.625, 0.625, 0.1294], ["Si", 0.875, 0.875, 0.1294], ["Si", 0.9995, 0.0023, 0.0888], ["Si", 0.2524, 0.248, 0.0861], ["Si", 0.0012, 0.5029, 0.0849], ["Si", 0.2514, 0.7519, 0.0834], ["Si", 0.5003, 0.9988, 0.0845], ["Si", 0.7508, 0.2507, 0.0864], ["Si", 0.4971, 0.505, 0.0848], ["Si", 0.7551, 0.7479, 0.086], ["Si", 0.1308, 0.3785, 0.0434], ["Si", 0.3758, 0.1251, 0.0406], ["Si", 0.123, 0.8878, 0.0443], ["Si", 0.3794, 0.6341, 0.0367], ["Si", 0.6307, 0.3798, 0.0443], ["Si", 0.8816, 0.127, 0.0451], ["Si", 0.6343, 0.8759, 0.0429], ["Si", 0.8846, 0.6317, 0.0399], ["Si", 0.0173, 0.2403, 0.0022], ["Si", 0.2198, 0.0309, 0.9983], ["Si", 0.9915, 0.7838, 0.9976], ["Si", 0.2766, 0.474, 0.9983], ["Si", 0.4914, 0.2699, 0.002], ["Si", 0.7807, 0.9839, 0.0024], ["Si", 0.5413, 0.7369, 0.9958], ["Si", 0.7401, 0.5191, 0.0003], ["O", 0.5428, 0.9944, 0.7901], ["Al", 0.7057, 0.961, 0.5706], ["O", 0.1637, 0.7695, 0.6448], ["Pr", 0.0385, 0.2711, 0.5143], ["O", 0.6956, 0.3378, 0.6823], ["O", 0.799, 0.1048, 0.6658], ["Al", 0.1119, 0.4764, 0.5752], ["Al", 0.1474, 0.1215, 0.6182], ["O", 0.8221, 0.3281, 0.8177], ["O", 0.6346, 0.6211, 0.9881], ["O", 0.1368, 0.6703, 0.8117], ["O", 0.5181, 0.618, 0.5839], ["O", 0.7851, 0.6541, 0.5873], ["O", 0.7434, 0.1993, 0.4797], ["O", 0.8442, 0.5846, 0.8096], ["O", 0.307, 0.769, 0.9009], ["Al", 0.542, 0.4565, 0.5825], ["O", 0.2482, 0.4504, 0.8614], ["Al", 0.5485, 0.8604, 0.6571], ["Al", 0.4742, 0.1024, 0.8295], ["O", 0.7381, 0.9425, 0.5158], ["Al", 0.1809, 0.5191, 0.8163], ["Pr", 0.3267, 0.6222, 0.6297], ["O", 0.2757, 0.0246, 0.6109], ["Al", 0.4649, 0.734, 0.9027], ["O", 0.9818, 0.3028, 0.6875], ["O", 0.6394, 0.1608, 0.7358], ["O", 0.9621, 0.2951, 0.9579], ["O", 0.1021, 0.195, 0.5731], ["O", 0.8557, 0.9573, 0.5883], ["O", 0.583, 0.5091, 0.724], ["O", 0.7121, 0.8294, 0.8159], ["O", 0.5241, 0.1643, 0.6546], ["O", 0.1272, 0.1472, 0.9813], ["O", 0.4173, 0.3324, 0.888], ["Al", 0.6418, 0.696, 0.6067], ["O", 0.1607, 0.4016, 0.7217], ["Al", 0.8777, 0.8744, 0.4972], ["Pr", 0.4405, 0.172, 0.59], ["Pr", 0.1025, 0.2633, 0.9028], ["O", 0.1408, 0.8941, 0.8739], ["Al", 0.8787, 0.6073, 0.755], ["O", 0.4447, 0.3587, 0.5518], ["Al", 0.8553, 0.8091, 0.7157], ["O", 0.2066, 0.2118, 0.6616], ["Pr", 0.2173, 0.7616, 0.7374], ["O", 0.2877, 0.2689, 0.4772], ["O", 0.8766, 0.8536, 0.6651], ["Pr", 0.3814, 0.1243, 0.7177], ["Al", 0.606, 0.5086, 0.8781], ["O", 0.674, 0.3682, 0.8968], ["O", 0.0409, 0.0288, 0.6443], ["O", 0.9202, 0.8067, 0.8424], ["O", 0.1179, 0.1406, 0.446], ["O", 0.5418, 0.4647, 0.8285], ["Al", 0.0833, 0.8181, 0.8275], ["O", 0.6223, 0.8636, 0.6056], ["O", 0.7555, 0.6904, 0.7322], ["Al", 0.3118, 0.8794, 0.8555], ["Al", 0.6669, 0.1752, 0.6797], ["O", 0.6211, 0.6265, 0.4478], ["Al", 0.9148, 0.451, 0.8322], ["O", 0.6002, 0.705, 0.6648], ["O", 0.9587, 0.4355, 0.5636], ["O", 0.5275, 0.051, 0.4726], ["Al", 0.5404, 0.4065, 0.6827], ["O", 0.981, 0.7245, 0.7388], ["O", 0.2183, 0.1221, 0.7639], ["Al", 0.92, 0.1907, 0.8243], ["Al", 0.3405, 0.4691, 0.908], ["O", 0.2441, 0.8772, 0.8033], ["Al", 0.3983, 0.383, 0.8297], ["Al", 0.5542, 0.2574, 0.905], ["Al", 0.7892, 0.7075, 0.842], ["O", 0.3293, 0.0458, 0.8468], ["O", 0.3179, 0.5949, 0.7053], ["O", 0.9538, 0.4323, 0.8849], ["Al", 0.0158, 0.3597, 0.748], ["O", 0.692, 0.4107, 0.5816], ["O", 0.1616, 0.4576, 0.6282], ["Al", 0.344, 0.3912, 0.5088], ["O", 0.2363, 0.9526, 0.7015], ["Al", 0.8841, 0.9989, 0.6398], ["Al", 0.1819, 0.049, 0.8122], ["Al", 0.2528, 0.9039, 0.6477], ["Al", 0.314, 0.4534, 0.7317], ["Al", 0.5527, 0.8308, 0.8035], ["O", 0.4675, 0.5696, 0.9036], ["O", 0.4203, 0.3406, 0.7149], ["O", 0.8805, 0.8808, 0.9832], ["O", 0.8194, 0.7734, 0.4611], ["Pr", 0.0461, 0.0771, 0.7201], ["O", 0.2326, 0.485, 0.9481], ["O", 0.8077, 0.9376, 0.7478], ["O", 0.6147, 0.0921, 0.5578], ["O", 0.0253, 0.5465, 0.4782], ["O", 0.96, 0.9983, 0.4764], ["O", 0.0482, 0.4383, 0.799], ["Pr", 0.7618, 0.0234, 0.894], ["O", 0.39, 0.3769, 0.9894], ["O", 0.8812, 0.4575, 0.735], ["Al", 0.6562, 0.0816, 0.502], ["O", 0.2007, 0.4116, 0.5347], ["O", 0.5811, 0.9503, 0.7004], ["Pr", 0.9788, 0.7566, 0.6014], ["O", 0.4527, 0.245, 0.8039], ["O", 0.5221, 0.796, 0.9488], ["O", 0.3723, 0.8787, 0.4471], ["O", 0.4742, 0.4323, 0.6341], ["O", 0.0714, 0.7568, 0.9549], ["O", 0.9688, 0.2162, 0.768], ["O", 0.7311, 0.0532, 0.9609], ["O", 0.1319, 0.633, 0.563], ["O", 0.5772, 0.1265, 0.8723], ["Al", 0.0868, 0.671, 0.5086], ["O", 0.6909, 0.6429, 0.8776], ["Pr", 0.6485, 0.351, 0.7758], ["Al", 0.8254, 0.4908, 0.5907], ["O", 0.3124, 0.4665, 0.7872], ["O", 0.5409, 0.2199, 0.9573], ["Al", 0.1294, 0.352, 0.6681], ["O", 0.4323, 0.4856, 0.4761], ["O", 0.8232, 0.0612, 0.8229], ["O", 0.8819, 0.2036, 0.889], ["O", 0.513, 0.7495, 0.7584], ["O", 0.0323, 0.9435, 0.7904], ["O", 0.7948, 0.4613, 0.9583], ["Al", 0.6536, 0.004, 0.746], ["Al", 0.8496, 0.3989, 0.6815], ["O", 0.876, 0.5045, 0.6436], ["O", 0.0806, 0.1548, 0.8412], ["O", 0.4724, 0.8187, 0.8521], ["Al", 0.5978, 0.6665, 0.7208], ["O", 0.3962, 0.8315, 0.6475], ["O", 0.2058, 0.7259, 0.4775], ["Al", 0.1793, 0.8392, 0.9262], ["Al", 0.84, 0.3553, 0.9191], ["Al", 0.8663, 0.9211, 0.802], ["O", 0.9805, 0.7845, 0.5266], ["O", 0.2462, 0.9602, 0.9543], ["O", 0.8872, 0.3683, 0.4506]]}, "structure_after_r2scan": {"lattice_angstrom": [[10.88, 0.0, 0.0], [0.0, 10.88, 0.0], [0.0, 0.0, 31.524]], "sites_fractional": [["Si", 0.0191, 0.0281, 0.4303], ["Si", 0.2375, 0.2277, 0.4276], ["Si", 0.9736, 0.4765, 0.4339], ["Si", 0.2662, 0.7704, 0.4344], ["Si", 0.4742, 0.974, 0.4325], ["Si", 0.774, 0.2621, 0.436], ["Si", 0.5134, 0.5265, 0.4339], ["Si", 0.7274, 0.7179, 0.4267], ["Si", 0.1254, 0.3782, 0.3903], ["Si", 0.3761, 0.1162, 0.3873], ["Si", 0.1228, 0.8743, 0.3909], ["Si", 0.3734, 0.63, 0.3898], ["Si", 0.6235, 0.373, 0.3946], ["Si", 0.8734, 0.1281, 0.388], ["Si", 0.6208, 0.8716, 0.3895], ["Si", 0.869, 0.6101, 0.3864], ["Si", 0.0014, 0.2522, 0.3452], ["Si", 0.2456, 0.996, 0.3447], ["Si", 0.9973, 0.7467, 0.3468], ["Si", 0.2508, 0.5021, 0.3463], ["Si", 0.5019, 0.2501, 0.3472], ["Si", 0.7477, 0.9982, 0.3462], ["Si", 0.498, 0.75, 0.3447], ["Si", 0.7429, 0.4897, 0.3446], ["Si", 0.125, 0.125, 0.302], ["Si", 0.375, 0.375, 0.302], ["Si", 0.125, 0.625, 0.302], ["Si", 0.375, 0.875, 0.302], ["Si", 0.625, 0.125, 0.302], ["Si", 0.875, 0.375, 0.302], ["Si", 0.625, 0.625, 0.302], ["Si", 0.875, 0.875, 0.302], ["Si", 0.0, 0.0, 0.2588], ["Si", 0.25, 0.25, 0.2588], ["Si", 0.0, 0.5, 0.2588], ["Si", 0.25, 0.75, 0.2588], ["Si", 0.5, 0.0, 0.2588], ["Si", 0.75, 0.25, 0.2588], ["Si", 0.5, 0.5, 0.2588], ["Si", 0.75, 0.75, 0.2588], ["Si", 0.125, 0.375, 0.2157], ["Si", 0.375, 0.125, 0.2157], ["Si", 0.125, 0.875, 0.2157], ["Si", 0.375, 0.625, 0.2157], ["Si", 0.625, 0.375, 0.2157], ["Si", 0.875, 0.125, 0.2157], ["Si", 0.625, 0.875, 0.2157], ["Si", 0.875, 0.625, 0.2157], ["Si", 0.0, 0.25, 0.1726], ["Si", 0.25, 0.0, 0.1726], ["Si", 0.0, 0.75, 0.1726], ["Si", 0.25, 0.5, 0.1726], ["Si", 0.5, 0.25, 0.1726], ["Si", 0.75, 0.0, 0.1726], ["Si", 0.5, 0.75, 0.1726], ["Si", 0.75, 0.5, 0.1726], ["Si", 0.125, 0.125, 0.1294], ["Si", 0.375, 0.375, 0.1294], ["Si", 0.125, 0.625, 0.1294], ["Si", 0.375, 0.875, 0.1294], ["Si", 0.625, 0.125, 0.1294], ["Si", 0.875, 0.375, 0.1294], ["Si", 0.625, 0.625, 0.1294], ["Si", 0.875, 0.875, 0.1294], ["Si", 0.9994, 0.0013, 0.0889], ["Si", 0.2492, 0.2489, 0.0858], ["Si", 0.003, 0.5019, 0.085], ["Si", 0.2517, 0.7495, 0.0834], ["Si", 0.4994, 0.9994, 0.0844], ["Si", 0.7501, 0.2497, 0.0865], ["Si", 0.498, 0.5025, 0.0847], ["Si", 0.7523, 0.7519, 0.0863], ["Si", 0.1292, 0.3773, 0.0408], ["Si", 0.3702, 0.1232, 0.0409], ["Si", 0.1204, 0.8832, 0.0444], ["Si", 0.3789, 0.6292, 0.0361], ["Si", 0.6285, 0.375, 0.0433], ["Si", 0.8778, 0.1227, 0.0452], ["Si", 0.6314, 0.8778, 0.0414], ["Si", 0.8844, 0.6347, 0.0426], ["Si", 0.0147, 0.2313, 0.0026], ["Si", 0.2175, 0.0222, 0.9982], ["Si", 0.9859, 0.7823, 0.998], ["Si", 0.2793, 0.4708, 0.9956], ["Si", 0.4867, 0.2639, 0.0016], ["Si", 0.7779, 0.985, 0.9999], ["Si", 0.5417, 0.7309, 0.9963], ["Si", 0.7437, 0.5209, 0.0043], ["O", 0.5577, 0.9504, 0.7934], ["Al", 0.7072, 0.9441, 0.5722], ["O", 0.183, 0.7352, 0.6364], ["Pr", 0.0871, 0.2368, 0.517], ["O", 0.7145, 0.2946, 0.6886], ["O", 0.819, 0.0725, 0.6717], ["Al", 0.1218, 0.4553, 0.5763], ["Al", 0.1822, 0.0898, 0.6207], ["O", 0.836, 0.2805, 0.8183], ["O", 0.6354, 0.6157, 0.9898], ["O", 0.1546, 0.6351, 0.815], ["O", 0.5384, 0.5907, 0.5886], ["O", 0.8119, 0.6194, 0.5927], ["O", 0.7328, 0.1918, 0.4795], ["O", 0.8638, 0.5426, 0.8097], ["O", 0.3124, 0.7495, 0.9049], ["Al", 0.5609, 0.4313, 0.582], ["O", 0.2683, 0.4057, 0.8661], ["Al", 0.5632, 0.8298, 0.6584], ["Al", 0.5037, 0.067, 0.832], ["O", 0.7455, 0.9396, 0.5177], ["Al", 0.1973, 0.4799, 0.8217], ["Pr", 0.3468, 0.5824, 0.6351], ["O", 0.3169, 0.9971, 0.6266], ["Al", 0.4656, 0.7024, 0.9048], ["O", 0.0052, 0.2556, 0.6895], ["O", 0.6556, 0.1217, 0.7418], ["O", 0.9522, 0.2728, 0.9574], ["O", 0.1951, 0.1514, 0.5706], ["O", 0.8568, 0.9355, 0.5915], ["O", 0.5854, 0.4669, 0.7196], ["O", 0.7223, 0.7777, 0.8189], ["O", 0.5417, 0.1682, 0.659], ["O", 0.1246, 0.139, 0.9809], ["O", 0.4508, 0.3044, 0.8913], ["Al", 0.6661, 0.6673, 0.6092], ["O", 0.1744, 0.3705, 0.7241], ["Al", 0.8824, 0.8717, 0.4969], ["Pr", 0.4419, 0.171, 0.5927], ["Pr", 0.1019, 0.2223, 0.9027], ["O", 0.1466, 0.8649, 0.8744], ["Al", 0.8982, 0.5568, 0.7547], ["O", 0.4643, 0.3415, 0.5483], ["Al", 0.8718, 0.7606, 0.7153], ["O", 0.2319, 0.1926, 0.661], ["Pr", 0.2139, 0.719, 0.7423], ["O", 0.2854, 0.2665, 0.4756], ["O", 0.9134, 0.8318, 0.6691], ["Pr", 0.3813, 0.0886, 0.7084], ["Al", 0.6169, 0.4707, 0.8821], ["O", 0.6948, 0.3364, 0.9049], ["O", 0.0577, 0.0098, 0.6403], ["O", 0.9304, 0.7687, 0.8456], ["O", 0.1221, 0.1363, 0.4449], ["O", 0.5635, 0.4318, 0.8306], ["Al", 0.0906, 0.7874, 0.8281], ["O", 0.6333, 0.8343, 0.6061], ["O", 0.7752, 0.6371, 0.7319], ["Al", 0.3187, 0.8477, 0.8572], ["Al", 0.6803, 0.1318, 0.6857], ["O", 0.6224, 0.6252, 0.4477], ["Al", 0.9255, 0.405, 0.8327], ["O", 0.6327, 0.6832, 0.6668], ["O", 0.9793, 0.3848, 0.5656], ["O", 0.5258, 0.0379, 0.4751], ["Al", 0.5495, 0.344, 0.6805], ["O", 0.0001, 0.6655, 0.7333], ["O", 0.2348, 0.0879, 0.7607], ["Al", 0.9371, 0.14, 0.824], ["Al", 0.3596, 0.429, 0.9153], ["O", 0.2462, 0.8553, 0.8049], ["Al", 0.4197, 0.3485, 0.834], ["Al", 0.5805, 0.2154, 0.91], ["Al", 0.8076, 0.6606, 0.8445], ["O", 0.3565, 0.0112, 0.848], ["O", 0.3261, 0.5605, 0.7087], ["O", 0.9594, 0.3975, 0.8861], ["Al", 0.0377, 0.3141, 0.751], ["O", 0.7092, 0.3829, 0.5825], ["O", 0.1759, 0.4332, 0.6293], ["Al", 0.3583, 0.3809, 0.5076], ["O", 0.233, 0.9029, 0.7039], ["Al", 0.9009, 0.9748, 0.6416], ["Al", 0.2243, 0.0305, 0.812], ["Al", 0.2727, 0.8587, 0.6515], ["Al", 0.3296, 0.4179, 0.7355], ["Al", 0.5648, 0.7864, 0.8052], ["O", 0.48, 0.5401, 0.9061], ["O", 0.4259, 0.3005, 0.7167], ["O", 0.8765, 0.8783, 0.9804], ["O", 0.8195, 0.773, 0.4612], ["Pr", 0.0514, 0.0271, 0.7222], ["O", 0.237, 0.4892, 0.9462], ["O", 0.8002, 0.8809, 0.7467], ["O", 0.6105, 0.0736, 0.5612], ["O", 0.0234, 0.5385, 0.4771], ["O", 0.9674, 0.997, 0.4776], ["O", 0.0665, 0.3946, 0.803], ["Pr", 0.7931, 0.9766, 0.8946], ["O", 0.3922, 0.3714, 0.98], ["O", 0.899, 0.4052, 0.7379], ["Al", 0.6539, 0.0731, 0.5042], ["O", 0.2216, 0.3973, 0.5378], ["O", 0.5867, 0.9448, 0.6962], ["Pr", 0.9931, 0.744, 0.5993], ["O", 0.4764, 0.2111, 0.8083], ["O", 0.527, 0.7801, 0.9476], ["O", 0.3706, 0.8732, 0.4475], ["O", 0.4844, 0.3904, 0.6316], ["O", 0.0657, 0.7475, 0.956], ["O", 0.9867, 0.1705, 0.7691], ["O", 0.7371, 0.0538, 0.9571], ["O", 0.1171, 0.6085, 0.5602], ["O", 0.6047, 0.0882, 0.8754], ["Al", 0.0847, 0.66, 0.5068], ["O", 0.7203, 0.5906, 0.8814], ["Pr", 0.6612, 0.3161, 0.7755], ["Al", 0.848, 0.4507, 0.5933], ["O", 0.329, 0.4311, 0.7913], ["O", 0.5372, 0.1913, 0.9613], ["Al", 0.1432, 0.326, 0.67], ["O", 0.4388, 0.4794, 0.4752], ["O", 0.8359, 0.0127, 0.8203], ["O", 0.9201, 0.1375, 0.8838], ["O", 0.5391, 0.7179, 0.7564], ["O", 0.0238, 0.8706, 0.7813], ["O", 0.8137, 0.4756, 0.9628], ["Al", 0.6566, 0.9625, 0.7475], ["Al", 0.8684, 0.346, 0.6845], ["O", 0.8973, 0.4489, 0.6458], ["O", 0.1097, 0.1162, 0.8383], ["O", 0.4739, 0.7715, 0.8514], ["Al", 0.6163, 0.6222, 0.7203], ["O", 0.4132, 0.7829, 0.6555], ["O", 0.2066, 0.7175, 0.4774], ["Al", 0.1813, 0.8205, 0.9277], ["Al", 0.8492, 0.3655, 0.9266], ["Al", 0.8653, 0.8687, 0.8007], ["O", 0.9854, 0.7798, 0.5258], ["O", 0.24, 0.9516, 0.9535], ["O", 0.8859, 0.3591, 0.4506]]}, "definitions": "The barrier for holes is the channel's valence edge less the insulator's, and that for electrons is the insulator's conduction edge less the channel's. By our own rule, the glass's valence edge passes over one filled level for every 20 anions, which in oxides usually puts it 0.2 to 0.7 eV under the highest, and with nitrogen can put it further. Its conduction edge passes over up to as many empty levels that are spread over fewer than ten atoms.", "run_times": ["r²SCAN and HSE06 on the channel's crystal in our DFT code (8 atoms): 26 s on 16 vCPUs (Intel Xeon).", "melt, quench and vibrations of the glass with PET-MAD, 6 runs (115 atoms): 1,001 to 2,831 s each on 4 vCPUs (AMD EPYC, Intel Xeon).", "r²SCAN relaxation of the glass in our DFT code, 6 runs (115 atoms): 110 to 371 s each on 16 vCPUs (AMD EPYC, Intel Xeon).", "levels of the glass in our DFT code, once with HSE06 and twice with dielectric-dependent PBE0, 6 runs (115 atoms): 184 to 453 s each on 16 vCPUs (AMD EPYC, Intel Xeon).", "melt and quench of the insulator on the channel with PET-MAD, 10 runs (229 atoms): 848 to 2,642 s each on 16 vCPUs (AMD EPYC).", "r²SCAN relaxation of the stack in our DFT code, 10 runs (229 atoms): 116 to 246 s each on 16 vCPUs (AMD EPYC, Intel Xeon)."]}